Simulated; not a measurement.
{"formula": "Ni7As", "space_group": "Fm-3m", "property": "magnetocrystalline anisotropy and orbital moments", "method": {"name": "r²SCAN with spin–orbit coupling, by second variation with a local stand-in for r²SCAN's exchange–correlation kernel in the spins' response", "program": "dft", "known_error": "We haven't tested its orbital moments against measurements."}, "notes": ["Orbital moments are means over a site's atoms, within atomic spheres, in second variation, and positive where parallel to the atom's spin.", "The finest k-mesh has 432 points, with 59 empty bands and a smearing of 0.1 eV.", "An element's sites are numbered as they come in the structure.", "The remaining notes are on the crystal's structure and ground state.", "r²SCAN can give a metal moments that are too large, or that the real one lacks, and can choose the wrong order."], "structure": {"cell": {"a": 7.033}, "sites": [["Ni", "4a", 0, 0, 0], ["Ni", "24d", 0, 0.25, 0.25], ["As", "4b", 0.5, 0.5, 0.5]], "relaxed_in": "r²SCAN", "starting_structure": "a calculated one from the Alexandria database"}, "values": {"anisotropy_constant_MJ_per_m3": null, "spin_magnetisation_T": 0.53, "orbital_moments_μB": {"spins along a": {"Ni1": 0.06, "Ni2": 0.031}}}, "ground_state": {"method": "r²SCAN", "program": "dft", "energy_above_hull_meV_per_atom": 42, "magnetic_order": "ferromagnetic"}, "notes_on_the_results": {"notes": ["Spin–orbit coupling is added to the collinear state by second variation. In r²SCAN the spin moments within atomic spheres are Ni1 0.83, Ni2 0.58, As 0.03 μB.", "The crystal and its order are cubic, so to second order in the coupling no direction is favoured. The fourth-order constant that is left isn't calculated. In a metal it is usually some hundredths of a MJ/m³, but can be much more where an atom has a large orbital moment."]}, "run_times": {"this_property": ["r²SCAN single point with force-theorem magnetic anisotropy (8 atoms, 432 k-points, spin-polarised): 75 s on 4 vCPUs (Intel Xeon)."]}}